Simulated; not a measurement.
{"formula": "LaPuNBr3", "space_group": "C2/m", "property": "electric field gradients and quadrupole couplings", "method": {"name": "r²SCAN+rVV10", "program": "dft", "known_error": "In our tests on 74 crystals, none a known magnet or with a U, 83 quadrupole couplings lay typically 10% from the measured ones, but small ones can be far off, and in four salts with nearly degenerate d orbitals Fe's Mössbauer splittings were mostly 1.6 to 3 times too large."}, "notes": ["The gradients are for atoms at rest. Vzz is the tensor's principal value of largest size. A coupling is the size of eQVzz/h, for the isotope's tabulated quadrupole moment Q (Stone, IAEA, INDC(NDS)-0833, 2021). A site's number counts its element's sites in the structure's order.", "Spin–orbit coupling is left out, which can move the gradients at and beside Pu. In our tests it moved some heavy elements' by next to nothing, and Bi's in Bi₂Se₃ by over half.", "The gradients are those of the magnetic state, whose order, uneven filling of the orbitals or slight distortion can give a site a gradient or an asymmetry that the structure's symmetry forbids. Where it makes a site's atoms differ, the largest is given. An NQR line leaves out the hyperfine field of that order, which would split it.", "The remaining notes are on the crystal's structure and ground state.", "A partly filled 5f shell has several states in r²SCAN, and a calculation can end in one that is up to 0.1 eV per atom above the lowest, with another gap and another ranking of the magnetic orders.", "r²SCAN puts the filled 5f levels of plutonium too high and the empty ones too low, so the real gap may be much wider than r²SCAN's, as it was by 1.5 to 2 eV in our tests of three dioxides.", "With spin–orbit coupling a gap in r²SCAN+rVV10 is usually too narrow, so it needn't be nearer the real one than the gap without.", "r²SCAN+rVV10 can choose the wrong magnetic order, or give one to a crystal that really has none."], "caution": "Some of these results are doubtful; see the notes after them.", "values": {"sites": {"La": {"Vzz_1e21_V_per_m2": 8.15, "asymmetry": 0.98, "isotope": "139La", "quadrupole_coupling_size_MHz": 40.6, "highest_NQR_line_MHz": 7.8}, "Pu": {"Vzz_1e21_V_per_m2": null}, "N": {"Vzz_1e21_V_per_m2": 2.05, "asymmetry": 0.76, "isotope": "14N", "quadrupole_coupling_size_MHz": 1.01, "highest_NQR_line_MHz": 0.953}, "Br1": {"Vzz_1e21_V_per_m2": 5.15, "asymmetry": 0.4, "Vzz_axis": "at 46° to its shortest bond (to Pu)", "isotope": "79Br", "quadrupole_coupling_size_MHz": 38.5, "highest_NQR_line_MHz": 19.8}, "Br2": {"Vzz_1e21_V_per_m2": 7.59, "asymmetry": 0.09, "Vzz_axis": "at 50° to its shortest bond (to Pu)", "isotope": "79Br", "quadrupole_coupling_size_MHz": 56.6, "highest_NQR_line_MHz": 28.4}, "Br3": {"Vzz_1e21_V_per_m2": -3.62, "asymmetry": 0.67, "Vzz_axis": "at 57° to its shortest bond (to La)", "isotope": "79Br", "quadrupole_coupling_size_MHz": 27.0, "highest_NQR_line_MHz": 14.5}}}, "structure": {"cell": {"a": 16.71, "b": 4.079, "c": 11.07, "beta": 118.68}, "sites": [["La", "4i", 0.1325, 0, 0.2874], ["Pu", "4i", 0.4157, 0, 0.047], ["N", "4i", 0.4311, 0, 0.8536], ["Br", "4i", 0.0567, 0, 0.7394], ["Br", "4i", 0.2271, 0, 0.1134], ["Br", "4i", 0.3423, 0, 0.4842]], "relaxed_in": "r²SCAN+rVV10", "starting_structure": "a calculated one from the Open Quantum Materials Database"}, "ground_state": {"method": "r²SCAN+rVV10", "program": "dft", "energy_above_hull_meV_per_atom": 16, "magnetic_order": "antiferromagnetic"}, "notes_on_the_results": {"notes": ["In 10²¹ V/m², Vzz comes out as +19.3 (asymmetry 0.68) at Pu. That isn't given as a value, since the f shell may be partly filled, and this calculation can't be relied on for which of its orbitals are filled.", "By Löwdin's projections, Br1's p orbital along the axis of Vzz holds 1.74 electrons, and the two across it 1.76 each on average; Br2's p orbital along the axis of Vzz holds 1.72 electrons, and the two across it 1.77 each on average; Br3's p orbital along the axis of Vzz holds 1.83 electrons, and the two across it 1.78 each on average. These counts move charge from anions to cations, so they compare only between sites with like neighbours, and to about 0.03 electron. In our tests an imbalance of under 0.2 electron followed the gradient poorly.", "Where the asymmetry is near 1, Vzz's sign and axis say little.", "The remaining notes are on the crystal's structure and ground state.", "The crystal's strongest bonds, judged by their lengths, formed layers before its relaxation, and now form a three-dimensional network.", "The ground state's moments on plutonium are the spins alone, without the orbital moments that spin–orbit coupling brings. The real moments on plutonium, and their order, may be quite different, or they may vanish."]}, "run_times": {"this_property": ["r²SCAN+rVV10 single point with electric field gradients (24 atoms, 72 k-points, spin-polarised): 24 min on 16 vCPUs (Intel Xeon).", "r²SCAN+rVV10 single point (24 atoms, 72 k-points, spin-polarised): 28 min on 16 vCPUs (Intel Xeon).", "Together these used 14 vCPU-hours."]}}